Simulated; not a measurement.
{"step": "CH3CHCH* → CH2CHCH* + H*", "face": "RuAl(100)", "about": "Part of a network of reactions for the thermal atomic layer deposition of RuAl on itself. The slab was cut from the crystal at rev-vdW-DF2's lattice (a = 2.993 Å), and is 8.8 Å thick, with its lowest 57% of atoms held and Al outermost. In rev-vdW-DF2 it had the lowest surface energy of 8 endings of 5 low-index faces that aren't polar, each in its smallest cell, at chemical potentials midway between those of the film's equilibria with its two neighbouring solids. In rev-vdW-DF2's tests of this slab with Cl, CO and an adatom, a finer k-mesh than the energies' moved an energy of adsorption by up to 0.02 eV (0.9%), a wider cell (where the site was the same) by 0.02 eV (0.9%), and more held layers by 0.02 eV (1.2%), where the percentages are of those energies' mean size.", "method": "Plane-wave PAW DFT in our DFT code. rev-vdW-DF2 made the structures and vibrations, from starts that learned potentials proposed, and r²SCAN+rVV10, optB88-vdW and RPBE are single points on those structures. optB88-vdW is close kin to rev-vdW-DF2, so their agreement shows little, and RPBE has no dispersion, so it binds large fragments too weakly. A star marks what is adsorbed. Each fragment is alone in its cell on a clean face, where a film that grows is crowded and rough. Energies are electronic, with no zero-point energy unless they say so. The slab is Al48Ru36, with its lowest 48 atoms held, in a cell of 1.07 nm² by 27.5 Å, with a dipole correction. Its k-mesh is 2×2 shifted for structures and 3×3 for energies, which are extrapolated from a Gaussian smearing of 0.2 eV. Each energy had a search for lower electronic states. rev-vdW-DF2's also tested for a magnet, and the other methods have spin only where it found one. Wavenumbers are with the slab held still, so by the reduced mass the stretch of a bond to one of its atoms is too low, by up to about half where that atom is much the lighter. Reactants and products are each at their lowest found, and apart, from runs that aren't among those timed here. Atoms count as bonded within 1.22 times the sum of their covalent radii plus 0.1 Å, and hollows of different stacking aren't told apart.", "search": "The learned potential PET-MAD began 18 scans and 40 guesses with the bonds half made, and refined the lowest, which it also tried at 24 other places. Another learned potential climbed from 32 copies of the lowest tops. DFT tried 3 of the lowest paths, and a lower one may exist. Moves between sites and conformers are taken to be faster than the step. One calculator jumped between all these structures, which is the likely cause of any warning on its trajectory's energy.", "known_errors": ["Against 15 barriers of small molecules on Ru, Rh, Ir and NiAl, derived from measurements (three are those of functionals that match molecular beams, one of them RPBE), the mean absolute error was 0.41 eV (46% of the mean size) in rev-vdW-DF2, 0.50 (55%) in r²SCAN+rVV10, 0.35 (39%) in optB88-vdW and 0.16 (18%) in RPBE. On average rev-vdW-DF2 put the 7 from the gas 0.56 eV (77%) too low, the 5 splittings on the surface 0.29 eV (31%) too low and the 3 recombinations 0.28 eV (22%) too high. In rev-vdW-DF2, 29 differences between them of over 0.2 eV (0.87 on average) were 58% off, and 86% had the right sign. So rev-vdW-DF2 missed our pass mark (0.2 eV and 25%, with differences under 50% off and 85% right in sign). RPBE met it. Trends between faces are barely tested. No measured case had a halogen, a precursor or a large ligand, or was on Mo or a silicide.", "A random 162 steps were searched again on PET-MAD alone, about three times as hard and from another seed. In rev-vdW-DF2 its top was over 0.1 eV lower (about 14% of a typical barrier) in 24, and that much higher in 11. Only 10 of the lower ones were converged saddles that lead to the products, and those were at most 0.5 eV lower.", "As a test of the program alone, VASP made r²SCAN+rVV10 single points on the same structures for 1099 steps of smaller fragments without spin. Its barriers differed from our DFT code's by a mean 0.004 eV (0.6% of their mean size), and by at most 0.03."], "outcome": "The top is a saddle that was converged on DFT's forces, with a negative curvature along its mode. DFT relaxations from its two sides gave the structures before and after it. Those could stop at 0.05 eV/Å, so either may be a shelf and no true minimum.", "top_above_the_reactants_eV": {"rev-vdW-DF2": 1.35, "r²SCAN+rVV10": 1.37, "optB88-vdW": 1.46, "RPBE": 1.69, "range": "0.34 eV, 23% of their mean size (0.11 eV without RPBE)"}, "reaction_energy_eV": {"rev-vdW-DF2": 0.1, "r²SCAN+rVV10": 0.31, "optB88-vdW": 0.05, "RPBE": 0.32, "range": "0.27 eV, 138% of their mean size (0.26 eV without RPBE)", "signs": "agree"}, "rates": {"about": "By transition-state theory, at kT/h over the highest in free energy of the top and the two sides, with no tunnelling, diffusion or count of equivalent paths. Where two fragments meet, a constant is per site, and is to be multiplied by both coverages. The adsorbate's atoms vibrate harmonically on a rigid slab, with imaginary modes and those under 50 cm⁻¹ raised to that, which understates the entropy of what is loosely bound.", "°C": [200, 300, 400], "forward": {"rev-vdW-DF2_zero_point_change_to_the_top_eV": -0.15, "rev-vdW-DF2_prefactor_over_the_top_at_300_°C_per_s": "2.2e+11", "log10_rate_constant_per_s": {"rev-vdW-DF2": [-1.4, 0.8, 2.4], "r²SCAN+rVV10": [-1.6, 0.6, 2.2], "optB88-vdW": [-2.6, -0.2, 1.6], "RPBE": [-5.1, -2.2, -0.2], "range": [3.7, 3.0, 2.6], "range_without_RPBE": [1.2, 1.0, 0.8]}}, "backward": {"rev-vdW-DF2_zero_point_change_to_the_top_eV": -0.02, "rev-vdW-DF2_prefactor_over_the_top_at_300_°C_per_s": "1.2e+13", "log10_rate_constant_per_s": {"rev-vdW-DF2": [0.1, 2.4, 4.0], "r²SCAN+rVV10": [2.0, 4.0, 5.4], "optB88-vdW": [-1.7, 1.0, 2.8], "RPBE": [-1.3, 1.2, 3.0], "range": [3.7, 3.0, 2.6], "range_without_RPBE": [3.7, 3.0, 2.6]}}}, "in_rev-vdW-DF2": {"apart": {"CH3CHCH*": "C to 1 Al", "CH2CHCH*": "C to 2 Al; C to 1 Al", "H*": "H to 1 Al"}, "along_the_path": {"before": {"eV_against_the_top_on_the_structures_mesh": -1.26, "parting_C5–H7_Å": 1.11, "bonded": "C to 1 Al"}, "top": {"eV_against_the_top_on_the_structures_mesh": 0.0, "parting_C5–H7_Å": 1.47, "bonded": "C to 2 Al; C to 1 Al; H to 1 Al"}, "after": {"eV_against_the_top_on_the_structures_mesh": -1.13, "parting_C5–H7_Å": 2.31, "bonded": "C to 2 Al; C to 1 Al; H to 1 Al and 1 Ru"}}, "at_the_top": {"bonds_to_the_slab_Å": {"C1–Al(s)": [2.05, 2.45], "C5–Al(s)": [2.5], "H7–Al(s)": [1.79]}, "own_bonds_Å": {"C1–H2": 1.1, "C1–C3": 1.39, "C3–H4": 1.1, "C3–C5": 1.46, "C5–H6": 1.1, "C5–H8": 1.1}, "bader_charge_e": -1.48, "bader_charges_e": {"C1": -0.82, "H2": -0.02, "C3": -0.14, "H4": 0.01, "C5": -0.28, "H6": 0.01, "H7": -0.22, "H8": -0.01}, "work_function_eV": {"clean": 3.36, "with_it": 3.52}, "largest_move_of_a_slab_atom_Å": 0.29, "wavenumbers_cm-1": "1344i 94 144 182 239 382 395 543 641 702 878 927 965 1018 1079 1173 1277 1391 1418 1493 2909 2950 2975 2992", "structure_Å": "C1 0.00 0.00 1.92; H2 -0.70 -0.78 2.27; C3 -0.24 1.25 2.48; H4 -1.11 1.42 3.11; C5 0.64 2.39 2.21; H6 0.31 3.34 2.65; H7 0.83 2.04 0.79; H8 1.71 2.23 2.45; Al(s) -1.26 1.03 0.09; Al(s) 1.11 -0.51 0.27; Al(s) 0.37 3.61 0.05"}}, "run_times": ["a search for a fragment's poses with the learned potential PET-MAD (92 atoms): 576 s on 16 vCPUs (AMD EPYC).", "a search for a step's saddles with the learned potential PET-MAD (92 atoms): 844 s on 16 vCPUs (AMD EPYC).", "rev-vdW-DF2 search for a saddle and its ends in our DFT code, with the learned potential PET-MAD choosing the steps (92 atoms): 861 s on 16 vCPUs (AMD EPYC).", "rev-vdW-DF2 relaxation of a slab in our DFT code (84 atoms): 28 s on 16 vCPUs (AMD EPYC).", "rev-vdW-DF2 single point on a slab in our DFT code, with a search for lower electronic states, 3 runs (84 to 92 atoms): 16 to 283 s each on 16 vCPUs (AMD EPYC).", "r²SCAN+rVV10 single point on a slab in our DFT code, with a search for lower electronic states, 2 runs (84 to 92 atoms): 105 to 184 s each on 16 vCPUs (AMD EPYC).", "optB88-vdW single point on a slab in our DFT code, with a search for lower electronic states, 2 runs (84 to 92 atoms): 30 to 60 s each on 16 vCPUs (AMD EPYC).", "RPBE single point on a slab in our DFT code, with a search for lower electronic states, 2 runs (84 to 92 atoms): 25 to 49 s each on 16 vCPUs (AMD EPYC).", "searches for saddles and their ends with a learned potential, and not DFT (92 atoms): 17 s on one shared H100.", "rev-vdW-DF2 force constants of an adsorbate by finite differences in our DFT code, 2 runs (92 atoms): 361 to 488 s each on 16 vCPUs (AMD EPYC)."]}